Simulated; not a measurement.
{"formula": "Ba2SrSb2", "space_group": "P2_1/c", "property": "band gap under pressure", "method": {"name": "r²SCAN+rVV10, from cells of slightly less and more volume with the shape and atoms relaxed, at 0 K", "program": "dft", "known_error": "In our tests of r²SCAN on nine mostly stiff crystals without moments, the gap's dE/d ln V was on average 1.0 eV from the measured one and its dE/dP 7 meV per GPa, though a soft crystal's error per GPa can be many times that."}, "notes": ["The slopes leave out spin–orbit coupling, which can change them.", "The remaining notes are on the crystal's structure and ground state.", "The gap in r²SCAN+rVV10 is typically 20 to 30% too narrow, by our tests."], "structure": {"cell": {"a": 11.081, "b": 8.969, "c": 8.807, "beta": 94.94}, "sites": [["Ba", "4e", 0.0759, 0.2302, 0.0233], ["Ba", "4e", 0.313, 0.6992, 0.976], ["Sr", "4e", 0.3785, 0.1093, 0.8341], ["Sb", "4e", 0.1241, 0.5616, 0.2409], ["Sb", "4e", 0.3712, 0.0634, 0.2027]], "relaxed_in": "r²SCAN+rVV10", "starting_structure": "a calculated one from the Alexandria database"}, "values": {"gap_slope_with_pressure_meV_per_GPa": -81.6, "gap_slope_with_log_volume_eV": 2.12, "least_direct_gap_slope_with_log_volume_eV": 1.17, "hydrostatic_bulk_modulus_GPa": 26.0}, "ground_state": {"method": "r²SCAN+rVV10", "program": "dft", "energy_above_hull_meV_per_atom": 50, "band_gap_eV": 1.48, "band_gap_with_spin_orbit_eV": 1.46, "magnetic_order": "none"}, "notes_on_the_results": {"notes": ["With 2% less and more volume (steps of 0.02 in ln V), and the shape and atoms relaxed, the pressure changes by +0.54 and −0.50 GPa, which is a bulk modulus of 26.0 GPa. Each 1% of volume changes a by 0.45%, b by 0.15% and c by 0.40%, and the angles too.", "The r²SCAN+rVV10 gap changes by −44 meV when squeezed and by +41 meV when stretched, so dE/d ln V is 2.12 eV and dE/dP is −81.6 meV per GPa.", "The least direct gap changes by −25 meV when squeezed and by +22 meV when stretched, so its dE/d ln V is 1.17 eV and its dE/dP is −44.9 meV per GPa."]}, "run_times": {"this_property": ["r²SCAN+rVV10 relaxation in a fixed cell, 9 runs (20 atoms, 54 k-points): from 23 s (1 step) to 51 s (5 steps) on 16 vCPUs (AMD EPYC), summing to 5.8 min.", "r²SCAN+rVV10 single point with band energies, 3 runs (20 atoms, 12 k-points, bands at 24 k-points): 14 to 17 s each on 16 vCPUs (AMD EPYC), summing to 46 s.", "Together these used 1.7 vCPU-hours."]}}